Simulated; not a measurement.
{"formula": "La4O4Se3", "space_group": "Amm2", "property": "vacancy", "of": {"defect": "O vacancy", "site": ["O", "2b", 0.5, 0, 0.6148], "charge": 0}, "method": {"name": "r²SCAN supercell, relaxed in a fixed cell", "program": "dft", "known_error": "In 25 pure metals the vacancy's energy was 0.3 eV from the measured one on average and up to 1.1 eV off, and O's in twelve oxides 0.8 eV and up to 1.9; no alloy or metallic compound was checked, and of magnetic compounds only two oxides, whose O vacancies were 0.3 and 0.9 eV too high."}, "notes": ["It is in a supercell of 66 atoms that repeats every 12.3 Å.", "In the compound the chemical potential of O is at most its element's, and wherever it is lower, the vacancy costs less by as much.", "Only the neutral defect was calculated, though in a crystal with a gap a charged one may cost less.", "An element's sites are numbered in the order in which the structure lists them.", "The remaining notes are on the crystal's structure and ground state.", "The gap in r²SCAN is typically 20 to 30% too narrow, by our tests."], "values": {"formation_energy_with_its_atom_put_in_its_element_eV": 6.37, "the_same_with_no_atom_moved_eV": 7.04, "element_as": "O₂ molecules", "change_of_net_moment_muB": null}, "structure": {"cell": {"a": 8.57, "b": 4.107, "c": 13.242}, "sites": [["La", "2a", 0, 0, 0], ["La", "2b", 0.5, 0, 0.0174], ["La", "4c", 0.2368, 0, 0.6844], ["O", "2a", 0, 0, 0.5864], ["O", "2b", 0.5, 0, 0.6148], ["O", "4c", 0.2439, 0, 0.0892], ["Se", "2a", 0, 0, 0.3105], ["Se", "4c", 0.3549, 0, 0.3568]], "relaxed_in": "r²SCAN", "starting_structure": "a measured one from the Crystallography Open Database"}, "ground_state": {"method": "r²SCAN", "program": "dft", "energy_above_hull_meV_per_atom": 0, "magnetic_order": "none"}, "notes_on_the_results": {"notes": ["Of the sites that DFT relaxed, the cheapest is O2.", "Relaxing moves the nearest atoms: 4 La by 0.15 Å outwards.", "It has a moment of 1.00 μB. This cell's electrons don't divide between the spins in whole numbers, as a lone defect's would, so its moment is unsure. The crystal's gap in r²SCAN is 1.83 eV, and the vacancy leaves 1.0 electrons in it, about 1.0 eV above the valence band, and 1.0 electrons in it, about 1.5 eV above the valence band (from 1.4 to 2.3 eV in this cell).", "A learned potential (PET-OMat) gave DFT its first guesses, and found no other low minimum by pushing the atoms around this vacancy. Also relaxed: O1, 0.02 eV higher (its largest move is La's 0.15 Å and its highest filled level lies about 1.6 eV above the valence band); O3, 0.06 eV higher (its largest move is La's 0.46 Å, its shortest new contact is La–Se at 3.45 Å and its highest filled level lies about 1.4 eV above the valence band)."]}, "run_times": {"this_property": ["The learned potential PET-OMat, relaxations of a supercell with a vacancy (65 atoms, 3 defect positions): 29 s on 16 vCPUs (Intel Xeon).", "r²SCAN relaxation in a fixed cell, 8 runs (4 k-points): from 22 s (66 atoms, 6 steps) to 2.0 min (65 atoms, spin-polarised, 9 steps) on 16 vCPUs, summing to 8.2 min.", "r²SCAN single point, 17 runs (65 atoms): from 27 s (4 k-points, spin-polarised) to 86 s (16 k-points, spin-polarised) on 16 vCPUs, summing to 13 min.", "r²SCAN single point, 3 runs: from 8 s (11 atoms, 24 k-points) to 48 s (65 atoms, 4 k-points) on 4 vCPUs (AMD EPYC), summing to 72 s.", "Together these used 6.0 vCPU-hours.", "Its runs, timed or not, include those on the perfect crystal, but not any shared ones behind its element's energy."]}}